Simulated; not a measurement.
{"formula": "InGa2F9", "space_group": "P321", "property": "elastic stiffness", "method": {"name": "r²SCAN, from the stresses under strains of about 1% with the atoms relaxed, at 0 K", "program": "dft", "known_error": "In our tests of r²SCAN on semiconductors and insulators without moments, the bulk modulus was typically 6% from the measured one (167 crystals), and the shear modulus 4%, mostly too high (57)."}, "notes": ["The constants are the independent ones, in Voigt's notation, with x along a and y in the plane of a and b.", "The first three moduli are a polycrystal's, as Hill's means of Reuss's and Voigt's bounds, and they give the sound speeds and the Debye temperature. The hydrostatic bulk modulus is a single crystal's, in the limit of zero pressure. The minimum conductivity is Cahill's estimate of what vibrations alone would carry in the same solid fully disordered, at high temperature, and isn't the crystal's.", "An elastically stable crystal can still have unstable vibrations.", "The remaining notes are on the crystal's structure and ground state.", "The gap of a halide in r²SCAN is typically 25 to 35% too narrow, by our tests."], "caution": "Some of these results are doubtful; see the notes after them.", "values": {"bulk_modulus_GPa": 28.7, "shear_modulus_GPa": 35.9, "young_modulus_GPa": 76.1, "poisson_ratio": 0.06, "elastically_stable": true, "elastic_constants_GPa": {"C11": 56.8, "C12": -18.1, "C13": 31.2, "C33": 153, "C44": 55.9, "C14": -24.2}, "density_g_per_cm3": 4.65, "hydrostatic_bulk_modulus_GPa": 18.0, "bulk_modulus_bounds_GPa": [18.0, 39.4], "shear_modulus_bounds_GPa": [27.2, 44.7], "universal_anisotropy_index": 4.4, "bulk_over_shear_modulus": 0.8, "young_moduli_along_x_y_z_GPa": [35.1, 35.1, 102], "linear_compressibilities_along_x_y_z_per_TPa": [30.7, 30.7, -5.98], "longitudinal_sound_speed_km_per_s": 4.06, "transverse_sound_speed_km_per_s": 2.78, "mean_sound_speed_km_per_s": 3.03, "debye_temperature_K": 387, "minimum_lattice_thermal_conductivity_W_per_m_K": 0.99}, "structure": {"cell": {"a": 5.001, "c": 7.007}, "sites": [["In", "1a", 0, 0, 0], ["Ga", "2d", "1/3", "2/3", 0.3469], ["F", "3f", 0.6174, 0, 0.5], ["F", "6g", 0.0504, 0.3457, 0.1871]], "relaxed_in": "r²SCAN", "starting_structure": "a calculated one, made by putting other elements into a structure from the Materials Project or the Crystallography Open Database and relaxing it with the learned potential PET-OMat"}, "ground_state": {"method": "r²SCAN", "program": "dft", "energy_above_hull_meV_per_atom": 25, "magnetic_order": "none"}, "notes_on_the_results": {"notes": ["The crystal is so anisotropic that its polycrystal's moduli are only a rough guide."]}, "run_times": {"this_property": ["r²SCAN relaxation in a fixed cell for the elastic constants, 4 runs (12 atoms, 144 k-points): from 12 s (4 steps) to 13 s (5 steps) on 16 vCPUs (AMD EPYC), summing to 49 s.", "r²SCAN relaxation in a fixed cell for the elastic constants (12 atoms, 144 k-points, 1 step): 13 s on 4 vCPUs (AMD EPYC).", "Together these used 14 vCPU-minutes."]}}